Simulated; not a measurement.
{"formula": "BaMgTe2", "space_group": "Pnma", "property": "point defect", "of": {"defect": "Mg vacancy"}, "method": {"name": "HSE06 supercell at one k-point, with the atoms held where r²SCAN+rVV10 left them after a search in PBEsol, and corrected for its size", "program": "VASP 6.6.1, with our DFT code for the band gap and the permittivities, and pydefect 0.10.1 for the correction", "known_error": "This sort of defect wasn't checked systematically, but donors' levels deeper than 0.1 eV were 0.3 eV from measured ones on average, and anion vacancies' 0.5 eV; it binds localised holes less deeply than our study in r²SCAN, by up to 2 eV in the widest gaps."}, "notes": ["Charges from +2 to −2 were calculated, in a supercell of 64 atoms whose images lie 12.2 Å apart. There, at one mean-value k-point, away from Γ, VASP relaxed 31 defect structures with PBEsol, and then, with r²SCAN+rVV10, the best at each charge that the defect held. A relaxation stops, often at its first step in the second functional, once it is predicted to gain under 4 meV more in the first or 8 meV in the second, and that gain is counted. One that runs out of steps may have up to 50 meV left. The size correction (after Kumagai and Oba) uses a static permittivity of 11 to 25 by axis.", "The remaining notes are on the crystal's structure and ground state.", "The gap in r²SCAN+rVV10 is typically 20 to 30% too narrow, by our tests.", "With spin–orbit coupling a gap in r²SCAN+rVV10 is usually too narrow, so it needn't be nearer the real one than the gap without."], "caution": "Some of these results are doubtful; see the notes after them.", "values": {"host_band_gap_eV": 1.95, "stable_charges": [2, 0, -2], "further_charges_may_be_stable": true, "transition_levels": [{"charges": "+2/0", "above_valence_band_eV": 0.01, "below_conduction_band_eV": 1.94}, {"charges": "0/-2", "above_valence_band_eV": 0.5, "below_conduction_band_eV": 1.45}]}, "structure": {"cell": {"a": 8.009, "b": 4.632, "c": 14.987}, "sites": [["Ba", "4c", 0.1248, 0.25, 0.1408], ["Mg", "4c", 0.4112, 0.25, 0.8927], ["Te", "4c", 0.1259, 0.25, 0.7535], ["Te", "4c", 0.2201, 0.25, 0.4765]], "relaxed_in": "r²SCAN+rVV10", "starting_structure": "a calculated one from the Alexandria database"}, "ground_state": {"method": "r²SCAN+rVV10", "program": "our DFT code", "energy_above_hull_meV_per_atom": 37, "magnetic_order": "none"}, "notes_on_the_results": {"notes": ["VASP then ran HSE06 on six of the defect's structures and on the perfect cell, with the atoms held. Those are the states that were stable in r²SCAN or might become so, and the hybrid hasn't tested any other charge. The valence-band top is the perfect cell's highest level, moved by r²SCAN's step from its k-point to the true top, and the gap of 1.9 eV is HSE06's by our DFT code. These values leave out spin–orbit coupling, which narrows the ground state's gap by 0.12 eV.", "As the Fermi level rises through the gap, the defect's charge goes from +2 to 0, then −2. (+2/0) lies 0.01 eV above the valence-band top and 1.94 eV below the conduction-band bottom. It takes more than one electron at once (negative U), and there the charge +1 lies 0.18 eV higher. (0/−2) lies 0.50 eV above the valence-band top and 1.45 eV below the conduction-band bottom. It takes more than one electron at once, but there the charge −1 lies 0.06 eV higher, so near that a negative U isn't shown.", "Counting from the valence-band top, the study from r²SCAN+rVV10's energies, in the same gap, has (0/−1) unsettled at 0.35 eV; (−1/−2) at 0.65 eV. That study's energy at a charge of −1 isn't plain r²SCAN's, whose self-interaction tends to spread a carrier. The trapped hole's energy is taken from its orbital, as calculated in the same structure without that carrier.", "At a charge of −2, its 5 nearest Te (at first 2.79 to 3.16 Å away) move by up to 0.2 Å outwards and 0.1 Å inwards. At a charge of 0, one Te atom nearby moves 1.1 Å towards the site, and then has 1 Te at 2.87 Å and 2 Ba at 3.37 Å. At a charge of +2, one Te atom nearby moves 2.3 Å, into the empty site, and then has 3 Te at 2.77 to 3.20 Å.", "With self-interaction taken out, the study in r²SCAN traps a hole 0.65 eV from the valence-band top, at a charge of −1. Methods can differ by half an eV or more on such a carrier, even on one structure.", "At a charge of 0 or above, the vacancy's holes can bond the anions around it in many ways. So further starting structures brought those anions together, or moved one towards the empty site. The most promising new structures, if any, were also relaxed in r²SCAN+rVV10, and count where it finds them clearly lower. A still lower one isn't ruled out. That near the valence-band top, and at so high a charge, (+2/0) may not lie in the gap at all, given the error of the correction for the cell's size.", "At a charge of +2 it has in effect become Te on Mg's site beside a vacancy of Te. No barrier to that change was calculated, so a plain vacancy may persist, with other levels. Only the nearest neighbours are listed, so longer bonds may be left out.", "In the study in r²SCAN, the last hole at a charge of +2 is bound hardly more deeply, if at all, than one that traps itself in the perfect crystal, which gains 0.23 eV with its self-interaction avoided. So it may belong or pass to the host, and that charge may not be stable."]}, "run_times": {"this_property": ["Our DFT code, r²SCAN single point, 2 runs (16 atoms): 25 s (24 k-points) and 34 s (72 k-points) on 4 vCPUs (Intel Xeon).", "Our DFT code, r²SCAN single point with band energies (16 atoms, 24 k-points, bands at 86 k-points): 40 s on 4 vCPUs (Intel Xeon 6975P-C).", "Our DFT code, r²SCAN single point with band energies (16 atoms, 24 k-points, bands at 7 k-points): 5 s on 16 vCPUs (AMD EPYC).", "Our DFT code, HSE06 single point (16 atoms, 30 k-points): 90 s on 32 vCPUs (AMD EPYC).", "Our DFT code, r²SCAN single point with band energies (16 atoms, 32 k-points, bands at 4 k-points): 21 s on 4 vCPUs (AMD EPYC).", "Our DFT code, r²SCAN DFPT Γ-point phonons, permittivity and Born charges with their ground state (16 atoms, 30 k-points, further k-points of its own for the field's response): 86 s on 16 vCPUs (AMD EPYC).", "pydefect, finite-size charge corrections, 36 runs: 2 to 4 s each on 4 vCPUs, summing to 92 s.", "Its runs, timed or not, include those on the perfect crystal, and the semilocal search for the defect's structures."]}}